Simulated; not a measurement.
{"formula": "Sr2RhPdZn", "space_group": "Imm2", "property": "relaxed structure and formation energy", "method": {"name": "r²SCAN", "program": "dft", "known_error": "On alloys and other crystals with few anions or none in our tests, it missed measured formation enthalpies by 0.05 eV per atom and volumes by 1.5% on average. Its competing phases and elements may have used one too. Put on one zero, their energies agreed within 0.13 meV per atom in nine of ten, but about one magnetic run in fifty ended in another state."}, "notes": ["A learned potential took the relaxation's first steps, and DFT finished it. No distortion of lower symmetry was looked for, except any that an order of spins or orbitals brings, so the crystal may be unstable against one.", "The hull is built from a list of measured and predicted phases of these elements, in the same method. Most of those were relaxed by a learned potential and then loosely by DFT, which in a few left the potential's cell as it was.", "In our tests the cohesive energies of 22 transition metals missed by 0.4 eV per atom on average, and a compound carries its elements' errors in proportion.", "The states at the Fermi level are averaged over about 0.1 eV.", "Our list of phases has no other structure of this formula, so none was compared."], "values": {"formation_energy_eV_per_atom": -0.505, "energy_above_hull_meV_per_atom": 0, "cohesive_energy_eV_per_atom": 3.43, "band_gap_eV": 0.0, "states_at_fermi_level_per_eV_per_atom": 0.35, "unenhanced_sommerfeld_coefficient_mJ_per_K2_per_mol_of_atoms": 0.83, "density_g_per_cm3": 6.44, "volume_Å3_per_atom": 23.21, "magnetic_order": "none", "dimensions_of_bonding": 3, "is_polar": true, "nearest_neighbours_Å": {"Rh–Zn": 2.54, "Pd–Zn": 2.65, "Sr–Rh": 3.15}, "neighbours": {"Sr": "3 Rh (1 at 3.15 and 2 at 3.18 Å), 3 Pd (2 at 3.16 and 1 at 3.17 Å), 4 Zn (1 at 3.39, 1 at 3.52 and 2 at 3.53 Å) and 5 Sr (1 at 3.64 and 4 at 3.76 Å)", "Rh": "2 Zn at 2.54 Å (115° apart), 2 Pd at 2.92 and 2.95 Å and 6 Sr (2 at 3.15 and 4 at 3.18 Å)", "Pd": "2 Zn at 2.65 Å (108° apart), 2 Rh at 2.92 and 2.95 Å and 6 Sr (4 at 3.16 and 2 at 3.17 Å)", "Zn": "2 Rh at 2.54 Å, 2 Pd at 2.65 Å and 8 Sr (2 at 3.39, 2 at 3.52 and 4 at 3.53 Å) [icosahedron]"}, "lowest_mixture_of_other_formulas": [{"formula": "SrRhZn", "space_group": "P4/nmm", "share_of_atoms": 0.6, "formation_energy_eV_per_atom": -0.412, "structure_is_by_analogy": true}, {"formula": "SrPd", "space_group": "Cmcm", "share_of_atoms": 0.4, "formation_energy_eV_per_atom": -0.606, "structure_is_from": "the Materials Project"}], "energy_above_that_mixture_meV_per_atom": -15}, "structure": {"cell": {"a": 4.283, "b": 9.24, "c": 5.865}, "sites": [["Sr", "4d", 0, 0.3032, 0], ["Rh", "2a", 0, 0, 0.2453], ["Pd", "2a", 0, 0, 0.7481], ["Zn", "2b", 0, 0.5, 0.513]], "relaxed_in": "r²SCAN", "before_relaxation": {"source": "a calculated one from the Open Quantum Materials Database", "space_group": "Imm2", "cell": {"a": 4.335, "b": 9.297, "c": 5.907}, "sites": [["Sr", "4d", 0, 0.3031, 0], ["Rh", "2a", 0, 0, 0.2487], ["Pd", "2a", 0, 0, 0.7482], ["Zn", "2b", 0, 0.5, 0.5121]]}}, "notes_on_the_results": {"notes": ["The formation energy is relative to fcc Sr (ferromagnetic in r²SCAN, unlike the real metal; the moments lower it by about 8 meV per atom), fcc Rh, fcc Pd (ferromagnetic in r²SCAN, unlike the real metal; the moments lower it by about 10 meV per atom) and hcp Zn.", "The relaxed crystal is itself among the listed phases, one from OQMD.", "No lower state came from starting with parallel or opposed spins."]}, "run_times": {"relaxation_and_ground_state": ["The learned potential PET-MAD, first guess at the structure, which DFT may not use (5 atoms): 12 s on 4 vCPUs (Intel Xeon).", "r²SCAN single point, 7 runs: from 10 s (5 atoms, 256 k-points, light settings) to 42 s (10 atoms, 128 k-points, spin-polarised, light settings) on 4 vCPUs (AMD EPYC), summing to 2.6 min.", "r²SCAN single point, 3 runs (10 atoms, 128 k-points, spin-polarised, light settings): 17 to 18 s each on 16 vCPUs (AMD EPYC), summing to 52 s.", "r²SCAN relaxation (5 atoms, 320 k-points, 5 steps): 40 s on 4 vCPUs (AMD EPYC).", "r²SCAN single point with band energies (5 atoms, 480 k-points, bands at 322 k-points): 43 s on 4 vCPUs (AMD EPYC).", "Together these used 30 vCPU-minutes."]}}